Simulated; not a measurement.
{"formula": "Zr4InC2P", "space_group": "P-6m2", "property": "orbital make-up of the electronic states", "method": {"name": "r²SCAN, with Löwdin's projections of the states", "program": "our DFT code", "known_error": "In our tests on 61 crystals, our DFT code and VASP agreed within 0.05 eV on a centre and 1 point on a share nine times in ten, but another choice of orbitals often changes a share by 10 to 60% of itself, and typically moves a centre by 0.1 eV, or by 0.3 for an early metal's d and 0.7 for a metal's p."}, "notes": ["Our DFT code projects the states on free atoms' orbitals, made orthogonal by Löwdin's method, and our own script averages over energy, so counts and shares are approximate.", "A shell's centre is the mean energy of the middle 80% of its filled states, over all its element's atoms, and its marks are the means around their 10% and 90% points. Its count includes its share of the bonds, so a formally empty shell has one too.", "Energies are from the Fermi level, and states are counted down to −17 eV. A shell may have gaps between its marks, so its centre is a mean and needn't be a level. Weight in a distant band can pull a mark far out, and the centre too.", "Densities of states are of both spins, and are converged to about 5%, except beside narrow peaks and in dips. Those at the Fermi level are averaged over about 0.1 eV, so beside a steep edge they take in its tail.", "The rest of the states lies in shells that aren't named, such as most elements' outer s, or in no orbital, as between the atoms. Most metals' empty p shells aren't projected on, so their neighbours' counts and shares take in part of that weight.", "These states are calculated without spin–orbit coupling, which would split In 5p."], "values": {"filled_shells": {"Zr 4d": {"electrons_per_atom": 2.9, "centre_eV": null, "lower_mark_eV": null, "upper_mark_eV": -0.4}, "In 5s": {"electrons_per_atom": 1.2, "centre_eV": -5.11, "lower_mark_eV": -7.4, "upper_mark_eV": -2.2}, "In 5p": {"electrons_per_atom": 2.2, "centre_eV": -2.02, "lower_mark_eV": null, "upper_mark_eV": -0.6}, "C 2p": {"electrons_per_atom": 3.3, "centre_eV": -2.96, "lower_mark_eV": -4.3, "upper_mark_eV": -2.0}, "P 3p": {"electrons_per_atom": 3.8, "centre_eV": -2.84, "lower_mark_eV": -4.8, "upper_mark_eV": -0.8}}, "states_at_the_fermi_level_per_eV_per_atom": 0.38, "mean_states_per_eV_per_atom_in_ranges_from_the_fermi_level": {"−1.5 to 0 eV": 0.54, "−0.3 to 0 eV": 0.42, "0 to 0.3 eV": 0.34, "0 to 1.5 eV": 0.3}, "shares_at_the_fermi_level_percent": {"Zr 4d": 79, "In 5p": 6, "P 3p": 5, "C 2p": 5, "In 5s": 1, "the rest": 4}, "states_at_the_fermi_level_per_eV_per_atom_of_its_element": {"Zr 4d": 0.61, "In 5s": 0.03, "In 5p": 0.19, "C 2p": 0.07, "P 3p": 0.15}}, "structure": {"cell": {"a": 3.417, "c": 13.573}, "sites": [["Zr", "2g", 0, 0, 0.3684], ["Zr", "2h", "1/3", "2/3", 0.1828], ["In", "1a", 0, 0, 0], ["C", "2i", "2/3", "1/3", 0.2719], ["P", "1d", "1/3", "2/3", 0.5]], "relaxed_in": "r²SCAN", "starting_structure": "a calculated one from the Open Quantum Materials Database"}, "ground_state": {"method": "r²SCAN", "program": "our DFT code", "energy_above_hull_meV_per_atom": 51, "magnetic_order": "none"}, "notes_on_the_results": {"notes": ["Part of Zr 4d lies far down, among the s bands, which pull its lower mark down to −7.7 eV, and can pull its centre too, which comes out at −2.57 eV, so neither is given as a value.", "Part of In 5p lies far down, among the s bands, which pull its lower mark down to −5.9 eV, so that isn't given as a value.", "Within 1.5 eV of the Fermi level the density of states, per eV and atom and averaged over about 0.1 eV, is highest (1.03) at −1.00 eV. It stays above half of that from −1.13 to −0.68 eV. Within 1.5 eV of the Fermi level it is lowest (0.16) at +0.80 eV."]}, "run_times": {"this_property": ["Our DFT code, r²SCAN single point with density of states (8 atoms, 432 k-points, 2,420-point k-mesh for the density of states): 56 s on 4 vCPUs (AMD EPYC)."]}}